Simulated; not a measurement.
{"formula": "VCo5Ga2", "space_group": "I4/mmm", "property": "plasma frequency and Fermi velocity", "method": {"name": "r²SCAN", "program": "The DFT code and BoltzTraP2 26.3.1", "known_error": "In our tests on 28 metals, its plasma frequencies missed the measured ones by 13% in the median and were mostly too high, most of all in the magnets Fe and FeSn, at 1.7 and 2.6 times the measured."}, "notes": ["BoltzTraP2 interpolated the bands from 187 irreducible k-points. The sums over the Fermi surface are at 300 K, without spin–orbit coupling. The plasma frequency is Drude's, unscreened. All electrons are taken to have one mean free path λ, which isn't calculated. Correlations that make electrons heavier are left out.", "These are the figures of the magnetic order that is given, and can change much with that order.", "The remaining notes are on the crystal's structure and ground state.", "r²SCAN puts the magnetic metals Cr, Fe and Co too low in energy beside many of their compounds, so one that has been made can seem unstable, most of all where that element is among its competing phases.", "r²SCAN can give a metal moments that are too large, or that the real one lacks, and can choose the wrong order."], "caution": "The crystal's structure or ground state is in some doubt; see the notes after the results.", "structure": {"cell": {"a": 4.059, "c": 11.315}, "sites": [["V", "2a", 0, 0, 0], ["Co", "2b", 0, 0, 0.5], ["Co", "8g", 0, 0.5, 0.1196], ["Ga", "4e", 0, 0, 0.2516]], "relaxed_in": "r²SCAN", "starting_structure": "a calculated one from the Alexandria database"}, "values": {"plasma_frequency_eV": 3.31, "rms_fermi_velocity_1e5_m_per_s": 2.81, "resistivity_times_mean_free_path_1e-16_ohm_m2": 16.2, "lowest_plasma_frequency_eV": 2.4, "highest_plasma_frequency_eV": 3.69, "resistivity_times_mean_free_path_along_best_axis_1e-16_ohm_m2": 13.1, "resistivity_times_mean_free_path_along_worst_axis_1e-16_ohm_m2": 30.2, "spin_polarisation_of_current_percent": 45}, "ground_state": {"method": "r²SCAN", "program": "dft", "energy_above_hull_meV_per_atom": 76, "magnetic_order": "ferromagnetic"}, "notes_on_the_results": {"notes": ["The plasma frequency is 3.69 eV in the ab plane and 2.40 along c, with a root mean square of 3.31.", "The resistivity times λ is 13.1 × 10⁻¹⁶ Ω m² in the ab plane and 30.2 along c, with a harmonic mean of 16.2.", "The mean plasma frequency is 2.83 eV for the majority spin and 1.73 eV for the minority spin, which add in squares. In these sums the two spins have 0.22 and 0.40 states per eV and atom, with root-mean-square velocities of 4.03 and 1.83 × 10⁵ m/s. With one relaxation time, the current's spin polarisation is 45%, in favour of the majority spin.", "The remaining notes are on the crystal's structure and ground state.", "The crystal's relaxation moved far from the starting structure."]}, "run_times": {"this_property": ["r²SCAN single point with band energies, 3 runs (8 atoms, 864 k-points, spin-polarised): from 13 s (bands at 87 k-points) to 22 s (bands at 320 k-points) on 16 vCPUs (AMD EPYC), summing to 49 s.", "BoltzTraP2, band interpolation and Boltzmann transport, 2 runs (8 atoms, 13 bands): 9 s (87 irreducible k-points) and 10 s (187 irreducible k-points) on 4 vCPUs (AMD EPYC).", "Together these used 14 vCPU-minutes."]}}